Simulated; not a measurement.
{"title": "Br* + H* → HBr(g), at two neighbouring atoms of a step's edge (Si–Br and Ge–H) on otherwise H-covered Si(001)-2×1 with unrebonded SB steps", "sort": "recombinative desorption", "process": "epitaxy on Si from the vapour, or its doping, pretreatment or contamination", "equation": "Br* + H* → HBr(g)", "surface": "H-covered Si(001)-2×1 with unrebonded SB steps: a strip of the top layer, three dimers long, that repeats every eight surface spacings. The steps cross its dimer rows, and each atom of their edges keeps a dangling bond. Each dangling bond bears H, except at the reacting site. The site is two neighbouring atoms of a step's edge (Si and Ge), of which the first bears Br and the second H. In the equation, * marks a group on the surface.", "series": [{"series": "recombinative desorption, as the face changes (reaction: Br* + H* → HBr(g); crystal: Si; cover of the other sites: H; site's atoms: Si and Ge)", "what_changes": "the face", "here": "(001)-2×1 with unrebonded SB steps, at two neighbouring atoms of a step's edge (Si–Br and Ge–H)"}, {"series": "recombinative desorption, as the reaction changes (crystal: Si; face: (001)-2×1 with unrebonded SB steps; cover of the other sites: H; site: two neighbouring atoms of a step's edge; site's atoms: Si and Ge)", "what_changes": "the reaction", "here": "Br* + H* → HBr(g), at two neighbouring atoms of a step's edge (Si–Br and Ge–H)"}, {"series": "recombinative desorption, as the site's atoms change (reaction: Br* + H* → HBr(g); crystal: Si; face: (001)-2×1 with unrebonded SB steps; cover of the other sites: H; site: two neighbouring atoms of a step's edge)", "what_changes": "the site's atoms", "here": "at two neighbouring atoms of a step's edge (Si–Br and Ge–H)"}], "method": {"slab": "The slab has 7 atomic layers, and was built at the bulk's r²SCAN+rVV10 lattice constants. Its lowest two layers are held, as is the underside's ending of H. The top's reconstruction and cover were chosen, and weren't tested against others. For this record DFT relaxed all but the 128 held atoms of the slab's 304 (GeSi₂₀₃H₉₉Br), in a periodic cell of 15.37 by 30.75 Å at 90° (4.73 nm²) that is 25 Å high.", "dft": "Plane-wave PAW DFT in our DFT code, with a cutoff of 510 eV (around which the plane waves fade out), the single k-point (0.25, 0.25), Gaussian smearing of 0.02 eV and a dipole correction. Each gas is one molecule in a box, at the same cutoff. Structures were converged on r²SCAN+rVV10's own forces, to 0.03 eV/Å unless a doubt says otherwise, by our optimiser, in which a learned potential only chooses the next point. Each energy is then a single point with a search for lower electronic states, magnetic ones included. The values in HSE06-D3(BJ), rev-vdW-DF2 and RPBE are such single points on r²SCAN+rVV10's structures, and not those methods' own minima or saddles. RPBE has no dispersion term, so can put a state that dispersion binds, as it does a large adsorbed molecule, far too high.", "search": "Paths were searched with the potential PET-MAD (PET-MAD-S 1.6, learned from r²SCAN without spin), with D3(BJ) added. From 1 choice of reacting atoms it relaxed 95 poses with the bonds half made, tried to climb from 1 of them to saddles, and drove the bonds from 10 other starts, and found 11 paths, repeats included. 2 of the lowest paths were then tried in DFT. The record gives one that runs downhill from the gas if there is one, and otherwise the lowest, preferring those without side reactions. A lower path, or another reaction altogether, may exist.", "zero_point_terms": "They are harmonic, from the vibrations of 11 atoms at and around the reacting bonds, with all the others held. Each is for r²SCAN+rVV10's own states, and needn't suit a method whose value is between others."}, "known_errors": ["This sort of step missed our check against measurements. Against 6 measured barriers to the desorption of H₂ from Si, Ge and diamond, and of HCl and HBr from Ge, with zero-point terms added and the lowest of our mechanisms for each, r²SCAN+rVV10 was off by 0.33 eV on average (15% of their mean size), and too high in 4. On the same structures the error was 0.34 eV (15%) in HSE06-D3(BJ), 0.43 eV (19%) in rev-vdW-DF2, 0.49 eV (21%) in RPBE. Of 8 differences over 0.3 eV between those cases, r²SCAN+rVV10 had the right sign in 8, and was off by 0.63 eV (39%) on average. Most of the references rest on desorption peaks with an assumed prefactor, and are uncertain by about 15%. The largest misses, on diamond, are each for one mechanism. ", "In 94 random steps of this kind, a second search with two to four times the tries found a path more than 0.1 eV lower, or one with no barrier, in 6, where barriers averaged 1.0 eV. Six slower ones hadn't ended, and neither search can find a mechanism that wasn't among its routes.", "On our structures, mostly of non-metals, VASP's single points repeated 133 of r²SCAN+rVV10's barriers to 0.008 eV on average (1% of their mean size), and 159 reaction energies to 0.012 eV (1%). A finer k-mesh moved such values by under 0.01 eV on average (under 1%), and by 0.17 eV at most.", "Energies are electronic ones, extrapolated to no smearing, with no zero-point, thermal or entropy terms and no spin–orbit coupling. They hold for this slab and coverage, and the slab's size wasn't varied for this case."], "doubts": ["Some of these results are doubtful; see the notes after them."], "reacting_bonds": {"site_and_mechanism": "the two groups join and leave", "bonds_to_form": ["Br304–H303"], "bonds_to_break": ["Ge28–H303"], "bonds_free_to_break_or_stay": ["Si27–Br304"]}, "outcome": "No saddle was found. The atoms were dragged into the product's bonding, and fell out of it when they were let go. So as far as it was followed, the step needs only the rise to the products apart. The rest of the way to the gas wasn't calculated.", "values": [{"quantity": "rise with no saddle", "definition": "The energy of the products apart less that of the surface before the step. r²SCAN+rVV10 found no saddle on the way. The other methods didn't test for one.", "eV": {"r²SCAN+rVV10": 2.88, "HSE06-D3(BJ)": 2.97, "rev-vdW-DF2": 2.79, "RPBE": 2.22}, "agreement": "The slab's 3 methods with dispersion span 0.18 eV, or 6% of r²SCAN+rVV10's value.", "zero_point_term_to_add_eV": {"r²SCAN+rVV10": -0.08}}, {"quantity": "reaction energy", "definition": "The energy of the products apart less that of the surface before the step. It's negative where the step releases energy. The surface after is the lowest of 3 relaxed forms.", "eV": {"r²SCAN+rVV10": 2.88, "HSE06-D3(BJ)": 2.97, "rev-vdW-DF2": 2.79, "RPBE": 2.22}, "agreement": "The slab's 3 methods with dispersion agree on the sign, and span 0.18 eV, or 6% of r²SCAN+rVV10's value. RPBE, without dispersion, has the same sign as r²SCAN+rVV10.", "zero_point_term_to_add_eV": {"r²SCAN+rVV10": -0.08}}], "states": {"about": "All of these are r²SCAN+rVV10's, unless a key names another method. An atom's number is its place in the cell, and a bonded neighbour is any atom within about 1.3 times the sum of the covalent radii, which at a saddle can be a mere contact. Energies count from the surface before the step, with any arriving gas far away. Stiff vibrations are the harmonic ones above 1300 cm⁻¹, of the atoms around the reacting bonds alone. Bader's charges are left out where their basins were doubtful, and on a slab with covalent bonds between like atoms, where their signs can mislead. Löwdin's are on another scale, and are too positive by the electrons that their orbitals miss, as their mean shows. Atoms' moments are Hirshfeld's. A slab's gap and edges are those of the whole thin slab at its k-points, surface states and underside included, so they aren't the material's own. Those points omit Γ, so they can overstate even the slab's gap, and serve only to compare states. Where a molecule has no bound empty level, its LUMO is a state of its box. The dipole is the whole cell's, and is positive where its positive end is on top.", "in_order": [{"state": "the surface before the step", "is": "a minimum", "energy_eV": 0.0, "lengths_Å": {"Br304–H303": 3.78, "Ge28–H303": 1.54, "Si27–Br304": 2.26}, "stiff_vibrations_per_cm": [2053, 2164, 2171], "bonded_neighbours_Å": {"Si27": "Br304 2.26, Si59 2.34, Si3 2.34, Si58 2.36", "Ge28": "H303 1.54, Si59 2.38, Si4 2.40, Si60 2.40", "H303": "Ge28 1.54", "Br304": "Si27 2.26"}, "loewdin_charges_e": {"Si27": 0.28, "Ge28": 0.01, "H303": -0.02, "Br304": -0.2, "mean of all atoms": 0.04}, "gap_eV": {"r²SCAN+rVV10": 1.98, "HSE06-D3(BJ)": 2.43}, "band_edges_from_the_vacuum_eV": {"r²SCAN+rVV10": {"highest_filled": -5.42, "lowest_empty": -3.45}, "HSE06-D3(BJ)": {"highest_filled": -5.68, "lowest_empty": -3.25}}, "dipole_e_Å": 0.36}, {"state": "the path's start", "is": "a minimum", "energy_eV": 0.0, "lengths_Å": {"Br304–H303": 3.78, "Ge28–H303": 1.54, "Si27–Br304": 2.26}}, {"state": "the path's end", "is": "no minimum, but the point to which the atoms were dragged", "energy_eV": 2.92, "lengths_Å": {"Br304–H303": 1.43, "Ge28–H303": 3.26, "Si27–Br304": 4.47}}, {"state": "the surface after the step", "is": "a minimum", "stiff_vibrations_per_cm": [2158, 2165], "bonded_neighbours_Å": {"Si27": "Si59 2.32, Si3 2.34, Si58 2.35", "Ge28": "Si59 2.37, Si4 2.39, Si60 2.40"}, "loewdin_charges_e": {"Si27": 0.01, "Ge28": -0.07, "mean of all atoms": 0.04}, "moments_muB": {"cell": 2.0, "Si27": 0.59, "Ge28": 0.56}, "gap_eV": {"r²SCAN+rVV10": 0.99, "HSE06-D3(BJ)": 1.36}, "band_edges_from_the_vacuum_eV": {"r²SCAN+rVV10": {"highest_filled": -5.03, "lowest_empty": -4.04}, "HSE06-D3(BJ)": {"highest_filled": -5.22, "lowest_empty": -3.86}}, "dipole_e_Å": 0.43}, {"state": "the leaving gas", "is": "a molecule of HBr", "lengths_Å": {"Br304–H303": 1.42}, "stiff_vibrations_per_cm": [2637], "bonded_neighbours_Å": {"H303": "Br304 1.42", "Br304": "H303 1.42"}, "loewdin_charges_e": {"H303": 0.22, "Br304": -0.14, "mean of all atoms": 0.04}, "homo_lumo_gap_eV": {"r²SCAN+rVV10": 6.8, "HSE06-D3(BJ)": 7.32}}]}, "structures": {"about": "Positions in Å of the reacting groups and the atoms that hold them, with the vacuum along +z. The slab is periodic in its plane, so two bonded atoms may be printed a cell apart. The minima and saddles are r²SCAN+rVV10's.", "the path's start": "Si3 8.39 15.49 14.99; Si4 10.80 15.44 15.03; Si27 7.75 13.61 13.75; Ge28 11.47 13.48 13.82; Si58 5.75 13.49 12.49; Si59 9.60 13.38 12.34; Si60 13.47 13.48 12.49; H303 11.46 12.23 14.71; Br304 7.73 11.97 15.30", "the surface after the step": "Si3 8.39 15.39 15.02; Si4 10.79 15.42 15.04; Si27 7.75 13.53 13.74; Ge28 11.47 13.50 13.79; Si58 5.76 13.48 12.50; Si59 9.59 13.37 12.34; Si60 13.48 13.47 12.49"}, "notes_on_the_results": {"doubts": ["A further relaxation, which began with an unpaired electron on each lone dangling bond, lowered the surface after the step by 0.28 eV in r²SCAN+rVV10, and the values use that form. The way to it wasn't calculated, and any other state with two such bonds may be too high by about as much.", "The total spin changes between the path's end and the products apart. The crossing between the spin states wasn't calculated, and may lie higher or slow the step.", "The products apart have unpaired spins, which the path's end lacks, and the stretch on which those unpair wasn't calculated.", "The program warned of the electronic state or energy of the surface after the step (changed order)."]}, "run_times": ["relaxations with the learned potential PET-MAD and D3(BJ) (304 atoms): 48 s on 8 vCPUs (Intel Xeon).", "search for the step's paths with the learned potential PET-MAD and D3(BJ) (304 atoms): 4,223 s on 16 vCPUs (AMD EPYC).", "r²SCAN+rVV10 relaxation in our DFT code, with the learned potential PET-MAD choosing the steps, 6 runs (302 to 304 atoms): 167 to 585 s each on 16 vCPUs (AMD EPYC, Intel Xeon).", "a run of our DFT code that needed more memory, 10 runs (302 to 304 atoms): 191 to 439 s each on 16 vCPUs (AMD EPYC, Intel Xeon).", "r²SCAN+rVV10 single point in our DFT code, with a search for lower electronic states, 8 runs (302 to 304 atoms): 320 to 1,906 s each on 32 vCPUs (AMD EPYC, AMD EPYC 9755, Intel Xeon).", "r²SCAN+rVV10 search for saddles and their ends in our DFT code, with the learned potential PET-MAD choosing the steps (304 atoms): 5,819 s on 16 vCPUs (AMD EPYC).", "r²SCAN+rVV10 relaxation of a molecule in our DFT code, with the learned potential PET-MAD choosing the steps (2 atoms): 24 s on 8 vCPUs (Intel Xeon).", "r²SCAN+rVV10 single point of a molecule in our DFT code, with a search for lower electronic states (2 atoms): 34 s on 8 vCPUs (Intel Xeon).", "rev-vdW-DF2 single point of a molecule in our DFT code, with a search for lower electronic states (2 atoms): 24 s on 8 vCPUs (Intel Xeon).", "RPBE single point of a molecule in our DFT code, with a search for lower electronic states (2 atoms): 13 s on 8 vCPUs (Intel Xeon).", "HSE06-D3(BJ) single point of a molecule in our DFT code, with a search for lower electronic states (2 atoms): 24 s on 8 vCPUs (Intel Xeon).", "rev-vdW-DF2 single point in our DFT code, with a search for lower electronic states, 2 runs (302 to 304 atoms): 265 to 1,079 s each on 32 vCPUs (AMD EPYC 9755, Intel Xeon).", "RPBE single point in our DFT code, with a search for lower electronic states, 2 runs (302 to 304 atoms): 161 to 1,397 s each on 16 vCPUs (AMD EPYC, Intel Xeon).", "HSE06-D3(BJ) single point in our DFT code, with a search for lower electronic states, 2 runs (302 to 304 atoms): 1,547 to 2,402 s each on 32 vCPUs (AMD EPYC 9755, Intel Xeon).", "r²SCAN+rVV10 force constants by finite differences in our DFT code, 2 runs (302 to 304 atoms): 3,403 to 6,139 s each on 16 vCPUs (AMD EPYC, Intel Xeon).", "r²SCAN+rVV10 force constants by finite differences in our DFT code (2 atoms): 53 s on 8 vCPUs (Intel Xeon)."]}